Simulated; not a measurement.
{"formula": "SrMgRhCu", "space_group": "R3m", "property": "electric field gradients and quadrupole couplings", "method": {"name": "r²SCAN", "program": "dft", "known_error": "In our tests on 74 crystals, 83 quadrupole couplings of various elements lay typically 10% from the measured ones, and within 25% four times in five, though small ones can be far off."}, "notes": ["The gradients are for atoms at rest. Vzz is the tensor's principal value of largest size. A coupling is the size of eQVzz/h, for the isotope's tabulated quadrupole moment Q (Stone, IAEA, INDC(NDS)-0833, 2021)."], "caution": "Some of these results are doubtful; see the notes after them.", "structure": {"cell": {"a": 4.454, "c": 15.809}, "sites": [["Sr", "3a", 0, 0, 0], ["Mg", "3a", 0, 0, 0.4964], ["Rh", "3a", 0, 0, 0.8101], ["Cu", "3a", 0, 0, 0.1878]], "relaxed_in": "r²SCAN", "starting_structure": "a calculated one from the Alexandria database"}, "values": {"sites": {"Sr": {"Vzz_1e21_V_per_m2": -8.11, "asymmetry": 0.0, "isotope": "87Sr", "quadrupole_coupling_size_MHz": 59.8, "highest_NQR_line_MHz": 9.97}, "Mg": {"Vzz_1e21_V_per_m2": 2.73, "asymmetry": 0.0, "isotope": "25Mg", "quadrupole_coupling_size_MHz": 13.1, "highest_NQR_line_MHz": 3.94}, "Rh": {"Vzz_1e21_V_per_m2": 3.89, "asymmetry": 0.0}, "Cu": {"Vzz_1e21_V_per_m2": 5.67, "asymmetry": 0.0, "Vzz_axis": "along c", "isotope": "63Cu", "quadrupole_coupling_size_MHz": 30.2, "highest_NQR_line_MHz": 15.1}}}, "ground_state": {"method": "r²SCAN", "program": "dft", "energy_above_hull_meV_per_atom": 74, "magnetic_order": "none"}, "notes_on_the_results": {"notes": ["By Löwdin's projections, Cu's d orbitals hold 9.81 electrons, and dxy + dx²−y² − (dxz + dyz)/2 − dz² is −0.01, with z along the axis of Vzz. These counts move charge from anions to cations, so they compare only between sites with like neighbours, and to about 0.03 electron. A positive imbalance makes Vzz more positive, but uneven p orbitals, which aren't counted, often outweigh it.", "At Sr, Mg and Rh, a coarser mesh of k-points may change the gradient by up to a quarter, or by 0.04 × 10²¹ V/m² where it is small."]}, "run_times": {"this_property": ["r²SCAN single point with electric field gradients, 2 runs (4 atoms): 20 s (5,324 k-points) and 33 s (12,800 k-points) on 16 vCPUs (AMD EPYC).", "r²SCAN single point (4 atoms, 2,560 k-points): 35 s on 4 vCPUs (AMD EPYC).", "Together these used 16 vCPU-minutes."]}}